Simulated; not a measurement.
{"material": "amorphous Ti₈₃Ta₁₇ oxide", "nominal_atomic_percent": {"O": 67.59, "Ta": 5.51, "Ti": 26.9}, "how_its_cells_were_made": "The learned potential PET-MAD-S 1.6 cooled 6 melts of about 101 atoms (starting temperature 2700 to 3300 K) at 59 to 73 K/ps, with its pressure corrected to DFT's, to 45% of their starting temperature, and then to 300 K in a few ps. VASP, in r²SCAN+rVV10 without spin, then relaxed each glass's atoms and volume at 0 K. Springs kept the hot anions from pairing. So fast a quench leaves more disorder than a real glass has, and the composition may really crystallise or unmix.", "cell": "Number 1 of 5. One cell's values scatter about the glass's.", "atoms_in_the_cell": {"O": 69, "Ta": 6, "Ti": 27}, "structure": {"method": "A learned potential's quench, last relaxed in r²SCAN+rVV10 by our DFT code.", "cubic_cell_side_angstrom": 10.586, "positions_angstrom": {"O": [[1.33, 1.6, 6.19], [8.54, 1.85, 8.0], [6.89, 6.69, 7.31], [9.21, 5.27, 8.2], [7.46, 2.79, 3.67], [10.33, 4.93, 5.55], [9.9, 9.75, 2.4], [1.71, 7.55, 1.39], [8.68, 3.96, 0.88], [6.71, 9.4, 0.53], [10.11, 1.44, 9.96], [7.0, 3.98, 8.46], [0.55, 7.17, 6.53], [2.23, 9.13, 8.32], [4.47, 8.73, 2.85], [2.06, 4.51, 6.8], [6.23, 6.24, 2.07], [7.38, 1.66, 10.22], [7.99, 4.7, 6.0], [2.58, 6.55, 9.32], [1.89, 3.43, 4.49], [1.06, 2.38, 0.86], [5.61, 1.16, 8.16], [7.04, 0.95, 5.87], [9.39, 2.58, 5.83], [7.48, 10.25, 3.64], [4.18, 3.23, 7.66], [4.93, 4.7, 9.48], [2.11, 1.33, 8.76], [0.34, 8.18, 3.94], [9.66, 6.85, 1.16], [7.76, 8.17, 2.35], [2.26, 6.22, 4.28], [10.14, 3.51, 3.14], [4.45, 2.07, 10.31], [4.56, 4.57, 3.82], [1.22, 9.51, 6.08], [5.79, 9.15, 5.52], [9.28, 7.66, 7.97], [4.57, 6.64, 8.07], [2.34, 9.59, 3.81], [6.34, 1.06, 1.95], [9.2, 9.87, 0.17], [0.14, 5.18, 10.33], [5.89, 3.46, 1.46], [3.59, 5.6, 1.17], [4.25, 5.5, 6.23], [5.07, 8.9, 7.93], [7.69, 10.12, 7.87], [8.52, 7.39, 5.11], [5.38, 7.18, 10.16], [6.02, 6.69, 4.68], [1.19, 4.79, 1.92], [8.83, 1.28, 1.82], [8.6, 5.43, 3.27], [3.71, 8.9, 0.11], [0.21, 7.98, 9.76], [0.07, 3.26, 7.98], [7.73, 6.54, 10.08], [3.87, 0.17, 6.34], [0.83, 1.16, 2.99], [3.55, 8.08, 5.6], [3.3, 3.0, 2.24], [10.14, 10.31, 7.86], [1.24, 9.96, 0.88], [3.42, 0.32, 1.65], [2.33, 4.09, 9.58], [9.66, 0.01, 5.1], [4.79, 0.79, 3.97]], "Ta": [[9.23, 6.36, 6.46], [2.23, 0.24, 7.12], [4.52, 1.76, 1.53], [1.06, 2.66, 9.49], [3.46, 4.97, 8.15], [5.27, 7.36, 6.27]], "Ti": [[8.6, 3.64, 7.5], [8.79, 3.81, 4.4], [4.96, 4.91, 2.13], [3.73, 8.12, 9.12], [7.59, 2.53, 1.23], [1.43, 2.96, 2.71], [7.49, 6.89, 3.61], [3.14, 4.83, 4.92], [8.55, 0.47, 9.37], [0.05, 8.48, 1.03], [4.18, 9.62, 4.42], [10.57, 0.74, 1.18], [5.44, 2.8, 8.88], [5.95, 10.34, 7.15], [6.31, 5.93, 8.92], [9.87, 4.98, 1.77], [0.75, 3.39, 6.1], [0.39, 10.08, 3.99], [8.79, 0.68, 6.52], [3.0, 9.12, 1.75], [7.85, 10.08, 1.86], [1.65, 7.77, 5.06], [6.59, 1.12, 4.03], [1.99, 5.87, 0.48], [0.32, 8.67, 7.85], [6.69, 7.6, 0.73], [9.61, 6.49, 9.67]]}}, "density": {"method": "The volume that VASP's r²SCAN+rVV10 gave after the learned potential's quench.", "known_error": "It was 4% from the measured density (root mean square) in 45 oxide glasses and dense films.", "g_per_cm3": 4.87}, "thermal_conductivity": {"method": "Calculated by the harmonic theory of Allen and Feldman, in r²SCAN+rVV10 without spin, by our plane-wave PAW DFT code. That relaxed the cell's atoms again at its volume, to 0.003 eV/Å, and found its force constants by perturbation theory, at 500 eV and Γ. They were interpolated to 4×4×4 wavevectors, with the long-ranged forces of the Born charges. A mode's diffusivity sums its couplings to the others by the heat flux, and we gave that sum's delta function a Gaussian's standard deviation of 1.2 meV, which is four spacings of the lower half of the modes. The modes have Bose–Einstein statistics, and the structure is frozen at every temperature. Anharmonicity, the long free paths of sound waves, any electrons' heat and a film's interfaces are left out.", "known_error": "It usually reads low, and it failed its check on films. For about 55 bulk oxide glasses at room temperature, it gave a median 0.8 of the measured value, and 0.65 to 1.1 for eight in ten. About a quarter of those were measured as diffusivities, which we multiplied by our own heat capacities. For 19 oxide and nitride films the median was 0.8 too, but that range was 0.5 to 1.6, and it predicted the changes between one laboratory's films no better than assuming none. In–Zn and In–Ga–Zn oxides read 0.45 to 0.75, and no oxide of Hf or Zr could be checked. Other temperatures are nearly unchecked, and the cold values can be much lower still, as Si₃N₄'s was at 100 K.", "at_300_k_w_per_m_k": 1.06, "along_x_y_and_z_at_300_k_w_per_m_k": [1.01, 1.12, 1.07], "by_temperature_w_per_m_k": {"100 K": 0.455, "150 K": 0.684, "200 K": 0.854, "250 K": 0.976, "300 K": 1.06, "400 K": 1.18, "500 K": 1.24, "600 K": 1.28}}, "dielectric_response": {"method": "Perturbation theory in r²SCAN+rVV10 by our DFT code, on a shifted 2×2×2 mesh, with the ions' part from the harmonic modes at Γ. One soft mode can dominate that part in a cell.", "known_error": "These weren't themselves checked against measurements. In 356 oxide cells both constants were a median 2% above those of a method in VASP, whose static constant erred by about 25% against measured oxides. That one was 1.6 to 1.8 times too high for five of nine films with much La or Zr, and only 0.4 to 0.6 of the four highest measured constants, those of Nb₂O₅, SrTa₂O₆, LaLuO₃ and a bismuth borate.", "electronic_dielectric_constant": 5.49, "static_dielectric_constant": 30.2, "mean_born_charges_e": {"O": -2.66, "Ta": 6.34, "Ti": 5.4}}, "notes_on_the_results": {"remarks": ["One melt gave no relaxation. The relaxation stalled."]}, "run_times": ["r²SCAN+rVV10 relaxation, perturbation theory with a field and Allen–Feldman sums in our DFT code (102 atoms): 655 s on 16 vCPUs (AMD EPYC)."]}